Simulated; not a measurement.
{"formula": "Ba2In2O5", "space_group": "Ima2", "property": "point defect", "of": {"defect": "Cr on In's site", "site": ["In", "4b", 0.25, 0.5633, 0.0263]}, "method": {"name": "HSE06 supercell at one k-point, with the atoms held where r²SCAN left them after a search in PBEsol, and corrected for its size", "program": "VASP 6.6.1, with our DFT code for the band gap and the permittivities, and pydefect 0.10.1 for the correction", "known_error": "Twelve levels of V to Ni in five semiconductors, none an oxide or halide, lay 0.2 eV too near the valence band on average and up to 0.75."}, "notes": ["Only the nearest neighbours are listed, so longer bonds may be left out.", "The remaining notes are on the crystal's structure and ground state.", "The gap of an oxide of Zn, Cd, In or tetravalent Sn in r²SCAN is often half the real one."], "caution": "Some of these results are doubtful; see the notes after them.", "values": {"host_band_gap_eV": 2.19, "stable_charges": [2, 1, 0], "further_charges_may_be_stable": true, "transition_levels": [{"charges": "+2/+1", "above_valence_band_eV": 0.84, "below_conduction_band_eV": 1.35}, {"charges": "+1/0", "above_valence_band_eV": null, "below_conduction_band_eV": null}]}, "structure": {"cell": {"a": 16.709, "b": 6.135, "c": 5.983}, "sites": [["Ba", "8c", 0.1089, 0.0153, 0], ["In", "4a", 0, 0, 0.4952], ["In", "4b", 0.25, 0.5633, 0.0263], ["O", "4b", 0.25, 0.6332, 0.3687], ["O", "8c", 0.0081, 0.7459, 0.2488], ["O", "8c", 0.1371, 0.0537, 0.4742]], "relaxed_in": "r²SCAN", "starting_structure": "a calculated one from the Materials Project"}, "ground_state": {"method": "r²SCAN", "program": "our DFT code", "energy_above_hull_meV_per_atom": 1, "magnetic_order": "none"}, "notes_on_the_results": {"notes": ["Charges from +3 to +1 were calculated, in a supercell of 90 atoms whose images lie 12.6 Å apart. There, at one mean-value k-point, away from Γ, VASP relaxed 16 defect structures with PBEsol, and then, with r²SCAN, the best at each charge that the defect held. A relaxation stops, often at its first step in the second functional, once it is predicted to gain under 4 meV more in the first or 8 meV in the second, and that gain is counted. One that runs out of steps may have up to 50 meV left. The size correction (after Kumagai and Oba) uses a static permittivity of 13.0 to 16.7 by axis. Of two sites it is on the one that is lowest at a charge of +3, by 1.29 eV in PBEsol. Its other charges were started only there, and on another site its levels may differ.", "VASP then ran HSE06 on three of the defect's structures and on the perfect cell, with the atoms held. Those are the states that were stable in r²SCAN or might become so, and the hybrid hasn't tested any other charge. The valence-band top is the perfect cell's highest level, moved by r²SCAN's step from its k-point to the true top, and the gap of 2.2 eV is HSE06's by our DFT code.", "As the Fermi level rises through the gap, the defect's charge goes from +2 to +1, then 0. (+2/+1) lies 0.84 eV above the valence-band top and 1.35 eV below the conduction-band bottom. (+1/0) isn't settled: at a charge of 0, a further electron may well be held like the one before it, but this method can't show by how much. It isn't known whether the defect can turn negative.", "Counting from the valence-band top, the study from r²SCAN's energies, in the same gap, has (+3/+2) at 0.18 eV; (+2/+1) at 1.22 eV; (+1/0) not settled.", "At a charge of +2, with one unpaired electron and 87% of the atoms' spin on one Cr, it has 4 O at 1.66 to 1.75 Å, where In had 4 O at 2.04 to 2.09 Å. At a charge of +1, with two unpaired electrons and 96% of the atoms' spin on one Cr, it has 4 O at 1.72 to 1.82 Å, where In had 4 O at 2.04 to 2.09 Å.", "At a charge of +3, HSE06 leaves a force of 0.8 eV/Å, net of any in the perfect cell, on an atom of a localised state that misses being stable by 0.32 eV, so that state might gain up to some tenths of an eV by relaxing.", "At a charge of +1 at least one starting structure didn't settle, or rearranged the whole cell, and is left out. Where Cr has a partly filled d or f shell, its levels are less sure, since its structures and spins are r²SCAN's, and a hybrid too can misplace such a shell.", "The remaining notes are on the crystal's structure and ground state.", "Learned potentials relaxed some other structures of this formula and put them higher, and DFT didn't calculate them, so one may still be lower."]}, "run_times": {"this_property": ["Our DFT code, r²SCAN single point (18 atoms, 32 k-points): 19 s on 4 vCPUs (Intel Xeon Platinum 8375C).", "Our DFT code, HSE06 single point (18 atoms, 64 k-points): 1.8 min on 16 vCPUs (AMD EPYC).", "Our DFT code, r²SCAN single point with band energies (18 atoms, 64 k-points, bands at 4 k-points): 21 s on 4 vCPUs (AMD EPYC).", "Our DFT code, r²SCAN DFPT Γ-point phonons, permittivity and Born charges with their ground state (18 atoms, 72 k-points, further k-points of its own for the field's response): 2.1 min on 16 vCPUs (Intel Xeon).", "pydefect, finite-size charge corrections, 19 runs: 2 to 3 s each on 4 vCPUs, summing to 42 s.", "Its runs, timed or not, include those on the perfect crystal, and the semilocal search for the defect's structures."]}}